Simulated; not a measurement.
{"formula": "CsP4N7", "space_group": "Pnma", "property": "electric field gradients and quadrupole couplings", "method": {"name": "r²SCAN", "program": "dft", "known_error": "In our tests on 74 crystals, 83 quadrupole couplings of various elements lay typically 10% from the measured ones, and within 25% four times in five, though small ones can be far off."}, "notes": ["The gradients are for atoms at rest. Vzz is the tensor's principal value of largest size. A coupling is the size of eQVzz/h, for the isotope's tabulated quadrupole moment Q (Stone, IAEA, INDC(NDS)-0833, 2021). A site's number counts its element's sites in the structure's order.", "The remaining notes are on the crystal's structure and ground state.", "The gap in r²SCAN is typically 20 to 30% too narrow, by our tests."], "caution": "Some of these results are doubtful; see the notes after them.", "values": {"sites": {"Cs": {"Vzz_1e21_V_per_m2": -6.88, "asymmetry": 0.04, "isotope": "133Cs", "quadrupole_coupling_size_MHz": 0.571, "highest_NQR_line_MHz": 0.122}, "P1": {"Vzz_1e21_V_per_m2": 5.03, "asymmetry": 0.17}, "P2": {"Vzz_1e21_V_per_m2": -5.29, "asymmetry": 0.83}, "N1": {"Vzz_1e21_V_per_m2": 6.95, "asymmetry": 0.37, "Vzz_axis": "along b", "isotope": "14N", "quadrupole_coupling_size_MHz": 3.43, "highest_NQR_line_MHz": 2.89}, "N2": {"Vzz_1e21_V_per_m2": 6.4, "asymmetry": 0.2, "Vzz_axis": "at 21° to its shortest bond (to P)", "isotope": "14N", "quadrupole_coupling_size_MHz": 3.16, "highest_NQR_line_MHz": 2.53}, "N3": {"Vzz_1e21_V_per_m2": 6.09, "asymmetry": 0.39, "Vzz_axis": "at 23° to its shortest bond (to P)", "isotope": "14N", "quadrupole_coupling_size_MHz": 3.01, "highest_NQR_line_MHz": 2.55}, "N4": {"Vzz_1e21_V_per_m2": -9.02, "asymmetry": 0.11, "Vzz_axis": "at 90° to its shortest bond (to P)", "isotope": "14N", "quadrupole_coupling_size_MHz": 4.46, "highest_NQR_line_MHz": 3.47}}}, "structure": {"cell": {"a": 10.003, "b": 12.46, "c": 4.727}, "sites": [["Cs", "4c", 0.144, 0.25, 0.2222], ["P", "8d", 0.0886, 0.6292, 0.2169], ["P", "8d", 0.1573, 0.5005, 0.7252], ["N", "4c", 0.3791, 0.25, 0.7954], ["N", "8d", 0.0577, 0.0958, 0.6806], ["N", "8d", 0.117, 0.605, 0.8908], ["N", "8d", 0.2019, 0.5456, 0.3915]], "relaxed_in": "r²SCAN", "starting_structure": "a calculated one from the Materials Project"}, "ground_state": {"method": "r²SCAN", "program": "dft", "energy_above_hull_meV_per_atom": 0, "magnetic_order": "none"}, "notes_on_the_results": {"notes": ["By Löwdin's projections, N1's p orbital along the axis of Vzz holds 1.29 electrons, and the two across it 1.63 each on average; N2's p orbital along the axis of Vzz holds 1.30 electrons, and the two across it 1.62 each on average; N4's p orbital along the axis of Vzz holds 1.75 electrons, and the two across it 1.35 each on average. These counts move charge from anions to cations, so they compare only between sites with like neighbours, and to about 0.03 electron. They can explain a change of tens of percent in a gradient, but no smaller one.", "Where the asymmetry is near 1, Vzz's sign and axis say little.", "The remaining notes are on the crystal's structure and ground state.", "Learned potentials relaxed some other structures of this formula and put them higher, and DFT didn't calculate them, so one may still be lower."]}, "run_times": {"this_property": ["r²SCAN single point with electric field gradients (48 atoms, 72 k-points): 11 s on 16 vCPUs (AMD EPYC).", "r²SCAN single point (48 atoms, 72 k-points): 39 s on 16 vCPUs (AMD EPYC).", "Together these used 13 vCPU-minutes."]}}